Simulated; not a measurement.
{"formula": "SrFe2AsP", "space_group": "I4mm", "property": "magnetocrystalline anisotropy and orbital moments", "method": {"name": "r²SCAN with spin–orbit coupling, in the projected form, by second variation, summed by tetrahedra, without the spins' canting", "program": "dft", "known_error": "On 20 ferromagnetic metals in our tests, given their measured structures and orders, it had the measured easy direction for 16 and the anisotropy constant within a factor of two for 10, but another order can reverse its sign. r²SCAN has no unique form for spins that can tilt. On 60 random magnets with small cells, in the DFT code but with smearing, older PAW data and coarser k-meshes, the spin–orbit part in its multicollinear form, which we trust less, differed from the projected form's by a median of 21%, and had the other sign for 6."}, "notes": ["In the calculated order, spins are opposed in half of the Fe–Fe pairs at 2.77 Å and in all at 3.91 Å. The real crystal's pattern can be another.", "The anisotropy is for 0 K, and includes the dipolar energy. We haven't tested the orbital moments against measurements.", "The remaining notes are on the crystal's structure and ground state.", "r²SCAN puts the magnetic metals Cr, Fe and Co too low in energy beside many of their compounds, so one that has been made can seem unstable, most of all where that element is among its competing phases.", "In square sheets of Fe in tetrahedra, r²SCAN gives moments that are too large, and often a gap. Real crystals with such sheets are mostly metals, with smaller moments or, as in FeSe and LiFeAs, no magnetic order.", "r²SCAN can give a metal moments that are too large, or that the real one lacks, and can choose the wrong order."], "caution": "Some of these results are doubtful; see the notes after them.", "structure": {"cell": {"a": 3.911, "c": 12.34}, "sites": [["Sr", "2a", 0, 0, 0], ["Fe", "4b", 0, 0.5, 0.2411], ["As", "2a", 0, 0, 0.3568], ["P", "2a", 0, 0, 0.6414]], "relaxed_in": "r²SCAN", "starting_structure": "a calculated one from the Materials Project"}, "values": {"anisotropy_constant_MJ_per_m3": 0.056, "anisotropy_energy_meV_per_magnetic_atom": 0.017, "easy_axis": "[1 −1 0]", "hard_axis": "[110]", "direction_is_clear_of_the_k_point_error": true, "orbital_moments_μB": {"spins along [1 −1 0]": {"Fe": 0.06}, "spins along c": {"Fe": 0.058}}}, "ground_state": {"method": "r²SCAN", "program": "dft", "energy_above_hull_meV_per_atom": 5, "magnetic_order": "antiferromagnetic"}, "notes_on_the_results": {"notes": ["Spin–orbit coupling is added to the collinear state by second variation. In r²SCAN the spin moments within atomic spheres are Fe ±2.68 μB.", "The easiest direction is [1 −1 0]. Spins along c cost 0.0165 meV per magnetic atom more, and along [110], the hardest, 0.1158. The barrier between the first two is K = 0.056 MJ/m³, to within about 0.003 from the k-points and how they are summed. The order has less symmetry than the crystal, and this is for the domain whose spins are reversed by the shortest step along [1 −1 1] and kept by that along [111].", "In meV per magnetic atom, the energy along c less that along [1 −1 0] is made of −0.0238 from spin–orbit coupling in second variation with smearing, +0.0007 from removing the smearing and +0.0397 from the dipolar fields between the atoms (without a sample's shape). Half the change in each element's spin–orbit energy is Sr +0.0063, Fe −0.0808, As +0.0402, P +0.0094. That splits what two elements cause together equally between them, and would add up to the first part if second order were exact.", "Orbital moments are means over a site's atoms, projected on orthogonalised (Löwdin) atomic orbitals, in second variation, and positive where parallel to the atom's spin.", "The elements' parts nearly cancel, so second variation may be far off a self-consistent result.", "The dipolar part is summed over the spin density of the run without spin–orbit coupling. It leaves out each atom's field on itself, taking an atom to be all the points that lie nearest to it. With touching spheres as the atoms, it would be +0.0366 meV per magnetic atom, in place of +0.0397.", "In its projected form, r²SCAN sees the spin density only along the direction that is being tested, so a tilt of the spins away from that direction has no exchange field. Symmetry lets the spins cant when they lie along some of these directions. The projected form leaves out the energy of that canting, which can exceed the whole anisotropy, and reverse its sign.", "The finest k-mesh has 2,048 points. The directions' energies are summed on it by tetrahedra, which have no smearing but converge more slowly with the k-mesh. The density, the spin and orbital moments and the elements' shares have a Gaussian smearing of 0.1 eV. The PAW data and the cutoff, of 561 eV, are the defaults of the DFT code.", "The remaining notes are on the crystal's structure and ground state.", "In its magnetic order, a distortion strains the crystal by up to 1.9%, which is averaged out in the structure that is given."]}, "run_times": {"this_property": ["r²SCAN single point (10 atoms, 256 k-points, spin-polarised): 34 s on 4 vCPUs (Intel Xeon).", "NumPy and SciPy, dipolar sum over the spin density: 4 s on 4 vCPUs (Intel Xeon).", "r²SCAN single point with force-theorem magnetic anisotropy, continued from the converged state, 2 runs (10 atoms, 256 k-points, spin-polarised): 2.4 min and 7.5 min (2,048-point k-mesh for the non-self-consistent bands) on 4 vCPUs (Intel Xeon).", "Together these used 42 vCPU-minutes."]}}